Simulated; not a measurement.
{"material": "amorphous Sn₀.₇Al₀.₃O₁.₈₅ on InGaAs₂", "family": "amorphous insulators on silicon, germanium and other cubic channels", "design": {"channel": "InGaAs2", "host": "Sn", "guest": "Al", "share": 0.3, "nitrogen": 0}, "what": "one periodic stack of amorphous Sn₀.₇Al₀.₃O₁.₈₅ and InGaAs₂(001), with two interfaces", "formula": "Al16Ga24In24Sn38As40O112", "method": "A stack is periodic, with two abrupt interfaces on InGaAs₂(001), and has no native oxide, interlayer, hydrogen or fixed charge. Both of the channel's faces end in Ga and In. The insulator has just enough extra anions to take the electrons of the faces' cut bonds. The channel is an unstrained, ordered cell of eight atoms, and not a random alloy. The insulator was melted and quenched between the faces by the learned potential PET-MAD, with every mass set to 25 u, under restraints that keep the channel whole, its back bonds free of anions, the anions apart and the film unpolarised. Then r²SCAN relaxed it for up to about eight steps at one k-point, with the channel's inner planes held, and lined up the two sides by the potentials at their atoms. The insulator's edges are medians over 6 cells of the glass alone, which PET-MAD quenched and r²SCAN relaxed. They are from PBE0 with 1/ε∞ of exact exchange, in one snapshot of PET-MAD's zero-point and 300 K vibrations. The channel's edges are HSE06's at r²SCAN's lattice, with the valence edge raised as spin–orbit coupling raises r²SCAN's. The code is our DFT code, but for the channel's lattice and spin–orbit shift and the glass's ε∞, which are VASP's.", "check_against_measurements": {"summary": "This method failed its check, against internal photoemission from one group on 12 channels and photoemission from seven groups on silicon. Between channels, a change in the insulator's conduction edge over the channel's valence edge was 0.68 eV off (root mean square), where 0.5 was allowed and predicting no change gives 0.70. A change of insulator was 0.69 eV off for electrons, against 0.64, and 0.87 for holes, against 0.92. Without silica, both were about twice as far off as predicting no change. Against internal photoemission, the conduction edges of insulators other than silica lay 0.5 eV too low on silicon, on average, and 0.5 eV too high on germanium. Barriers for holes were 0.7 eV too high on average, and Al₂O₃'s and HfO₂'s on silicon 0.9 to 2.3 eV too high. Nine of the alloy channels weren't compared, SiGe among them. The channel's gap, which the barrier for electrons subtracts, is unchecked, as are the density, the permittivity and the bonds.", "properties": {}}, "caveats": ["The potential feels no long-range field, and it sets where the ions near the interface end up, and so the interface's dipole. Melting eight pairs again in r²SCAN moved their mean barriers by up to 0.7 eV, and the standard errors leave that out.", "A stack has a gap if r²SCAN gives it over 0.3 eV at its one k-point. The others are averaged in, and the mean is unsound if they are the majority.", "By our own rule, a cell is partly crystallised if its cations' strongest Bragg peak is over half a perfect crystal's. Glassy ones have 0.15 to 0.4 of it, and some lie between.", "The hybrid's gaps of these glasses can miss those of real films by about 2 eV either way. Silica's is 9.9 eV against a measured 8.9 (Afanas'ev and Stesmans, 2000)."], "this_stack": {"electron_barrier_ev": null, "hole_barrier_ev": null, "r2scan_gap_at_one_k_point_ev": 0.02}, "mean_of_all_stacks": {"electron_barrier_ev": null, "hole_barrier_ev": null, "percent_with_a_gap": 40.0}, "partly_crystallised": false, "strongest_bragg_peak_of_the_cations": 0.176, "mean_atom_of_the_channel_faces": {"bonds_to_insulator_anions": 2.438, "bonds_to_insulator_cations": 0.25, "bonds_along_the_face": 0.0, "share_with_under_four_bonds": 0.0}, "largest_force_left_ev_angstrom": 0.08, "quench_ps": 13.8, "structure_from_learned_potential": {"lattice_angstrom": [[11.782, 0.0, 0.0], [0.0, 11.782, 0.0], [0.0, 0.0, 32.037]], "sites_fractional": [["Ga", 0.9969, 0.0002, 0.4574], ["In", 0.2931, 0.2971, 0.4753], ["Ga", 0.0328, 0.5004, 0.4492], ["In", 0.2578, 0.7576, 0.4537], ["Ga", 0.4987, 0.0004, 0.4573], ["In", 0.7995, 0.3046, 0.4621], ["Ga", 0.4948, 0.5298, 0.4681], ["In", 0.7668, 0.7756, 0.4587], ["As", 0.1417, 0.364, 0.4106], ["As", 0.3795, 0.14, 0.4179], ["As", 0.1105, 0.8749, 0.4121], ["As", 0.3937, 0.6309, 0.4105], ["As", 0.6162, 0.3883, 0.4226], ["As", 0.8877, 0.1401, 0.4149], ["As", 0.6175, 0.8765, 0.4114], ["As", 0.8906, 0.6279, 0.4156], ["Ga", 0.0087, 0.2515, 0.3679], ["In", 0.2531, 0.0088, 0.3705], ["Ga", 0.9996, 0.7499, 0.3669], ["In", 0.2574, 0.5045, 0.3668], ["Ga", 0.5033, 0.2521, 0.3722], ["In", 0.7534, 0.0091, 0.3694], ["Ga", 0.5058, 0.7534, 0.3661], ["In", 0.7472, 0.5027, 0.3704], ["As", 0.1151, 0.125, 0.3218], ["As", 0.385, 0.375, 0.3218], ["As", 0.1151, 0.625, 0.3218], ["As", 0.385, 0.875, 0.3218], ["As", 0.6151, 0.125, 0.3218], ["As", 0.885, 0.375, 0.3218], ["As", 0.6151, 0.625, 0.3218], ["As", 0.885, 0.875, 0.3218], ["Ga", 0.0, 0.0, 0.2758], ["In", 0.25, 0.25, 0.2758], ["Ga", 0.0, 0.5, 0.2758], ["In", 0.25, 0.75, 0.2758], ["Ga", 0.5, 0.0, 0.2758], ["In", 0.75, 0.25, 0.2758], ["Ga", 0.5, 0.5, 0.2758], ["In", 0.75, 0.75, 0.2758], ["As", 0.1151, 0.375, 0.2298], ["As", 0.385, 0.125, 0.2298], ["As", 0.1151, 0.875, 0.2298], ["As", 0.385, 0.625, 0.2298], ["As", 0.6151, 0.375, 0.2298], ["As", 0.885, 0.125, 0.2298], ["As", 0.6151, 0.875, 0.2298], ["As", 0.885, 0.625, 0.2298], ["Ga", 0.0, 0.25, 0.1839], ["In", 0.25, 0.0, 0.1839], ["Ga", 0.0, 0.75, 0.1839], ["In", 0.25, 0.5, 0.1839], ["Ga", 0.5, 0.25, 0.1839], ["In", 0.75, 0.0, 0.1839], ["Ga", 0.5, 0.75, 0.1839], ["In", 0.75, 0.5, 0.1839], ["As", 0.1151, 0.125, 0.1379], ["As", 0.385, 0.375, 0.1379], ["As", 0.1151, 0.625, 0.1379], ["As", 0.385, 0.875, 0.1379], ["As", 0.6151, 0.125, 0.1379], ["As", 0.885, 0.375, 0.1379], ["As", 0.6151, 0.625, 0.1379], ["As", 0.885, 0.875, 0.1379], ["Ga", 0.9941, 0.0065, 0.092], ["In", 0.2341, 0.2645, 0.0908], ["Ga", 0.9952, 0.505, 0.0939], ["In", 0.2585, 0.7428, 0.089], ["Ga", 0.4987, 0.9978, 0.0933], ["In", 0.7496, 0.2489, 0.0882], ["Ga", 0.5041, 0.4924, 0.0923], ["In", 0.7402, 0.7591, 0.0908], ["As", 0.1088, 0.4008, 0.0423], ["As", 0.3602, 0.1095, 0.0571], ["As", 0.1022, 0.8678, 0.052], ["As", 0.4001, 0.613, 0.0442], ["As", 0.6002, 0.3651, 0.0424], ["As", 0.8892, 0.1308, 0.0398], ["As", 0.6184, 0.8953, 0.0427], ["As", 0.8539, 0.5989, 0.0522], ["Ga", 0.9786, 0.2895, 0.9962], ["In", 0.2485, 0.9757, 0.0056], ["Ga", 0.9531, 0.7545, 0.0196], ["In", 0.2664, 0.4998, 0.9909], ["Ga", 0.4533, 0.2351, 0.0095], ["In", 0.7524, 0.0151, 0.9872], ["Ga", 0.5375, 0.7348, 0.0032], ["In", 0.7287, 0.4828, 0.9894], ["O", 0.5474, 0.3318, 0.6477], ["Sn", 0.3708, 0.5338, 0.7301], ["O", 0.3324, 0.4304, 0.6787], ["O", 0.3378, 0.9481, 0.5718], ["Al", 0.5243, 0.1872, 0.6652], ["Sn", 0.1733, 0.3711, 0.7876], ["O", 0.3253, 0.3074, 0.9885], ["O", 0.1806, 0.0026, 0.7795], ["Al", 0.773, 0.6744, 0.8496], ["O", 0.8972, 0.5154, 0.5436], ["O", 0.3851, 0.6899, 0.6997], ["O", 0.5198, 0.4327, 0.7366], ["O", 0.8825, 0.5833, 0.8578], ["O", 0.2439, 0.4257, 0.9324], ["Sn", 0.7374, 0.809, 0.6228], ["O", 0.9632, 0.7992, 0.7313], ["O", 0.8869, 0.2993, 0.8817], ["Sn", 0.205, 0.7434, 0.836], ["O", 0.1341, 0.8933, 0.9529], ["O", 0.3592, 0.4687, 0.4942], ["O", 0.0076, 0.4264, 0.7869], ["O", 0.7421, 0.2668, 0.5227], ["Sn", 0.8036, 0.8265, 0.7181], ["Sn", 0.5622, 0.3931, 0.8789], ["Sn", 0.5414, 0.7867, 0.7794], ["O", 0.1391, 0.2474, 0.7429], ["Sn", 0.0966, 0.6627, 0.7267], ["O", 0.2279, 0.137, 0.5859], ["Sn", 0.931, 0.3069, 0.648], ["O", 0.7644, 0.0595, 0.5469], ["O", 0.362, 0.8426, 0.0008], ["Al", 0.4219, 0.9086, 0.874], ["O", 0.7127, 0.9065, 0.929], ["O", 0.2214, 0.2191, 0.8946], ["O", 0.5318, 0.7984, 0.8729], ["O", 0.676, 0.4114, 0.9297], ["Sn", 0.1674, 0.6282, 0.6114], ["O", 0.3194, 0.0453, 0.8613], ["O", 0.3234, 0.3575, 0.7549], ["O", 0.6243, 0.1858, 0.7727], ["O", 0.1647, 0.2997, 0.5247], ["O", 0.0946, 0.2554, 0.6596], ["O", 0.114, 0.6455, 0.8803], ["Sn", 0.4864, 0.2798, 0.7672], ["O", 0.8485, 0.8562, 0.9955], ["Sn", 0.0285, 0.4043, 0.5429], ["O", 0.9736, 0.2321, 0.5562], ["O", 0.4221, 0.1264, 0.629], ["O", 0.7796, 0.0025, 0.7355], ["O", 0.9896, 0.4336, 0.6115], ["O", 0.548, 0.5865, 0.6567], ["O", 0.1068, 0.2245, 0.8232], ["O", 0.6824, 0.6641, 0.9822], ["Sn", 0.1105, 0.133, 0.54], ["O", 0.3529, 0.8698, 0.6577], ["O", 0.865, 0.3244, 0.7033], ["Al", 0.3362, 0.7719, 0.9547], ["O", 0.978, 0.9645, 0.7988], ["O", 0.5348, 0.0132, 0.8842], ["O", 0.3112, 0.7047, 0.5145], ["O", 0.2093, 0.5443, 0.7551], ["Al", 0.3232, 0.8245, 0.7097], ["O", 0.5967, 0.6166, 0.4967], ["O", 0.5288, 0.9805, 0.5173], ["O", 0.0259, 0.0229, 0.7266], ["O", 0.6635, 0.6542, 0.8128], ["O", 0.9655, 0.5651, 0.7149], ["O", 0.3484, 0.6142, 0.6133], ["Sn", 0.6693, 0.9116, 0.8661], ["Sn", 0.9143, 0.4316, 0.8406], ["O", 0.2464, 0.0929, 0.9557], ["O", 0.6542, 0.7724, 0.7343], ["Al", 0.0724, 0.8902, 0.7579], ["O", 0.7607, 0.4779, 0.6367], ["O", 0.1668, 0.6236, 0.6717], ["O", 0.2252, 0.6688, 0.9557], ["O", 0.8593, 0.8652, 0.583], ["Sn", 0.5725, 0.1522, 0.9157], ["Sn", 0.8723, 0.5689, 0.6003], ["O", 0.4086, 0.2045, 0.5156], ["O", 0.8036, 0.8193, 0.8412], ["O", 0.435, 0.2074, 0.7106], ["Sn", 0.2689, 0.2691, 0.6984], ["O", 0.7347, 0.1508, 0.9423], ["Sn", 0.7972, 0.761, 0.9462], ["Al", 0.6323, 0.6904, 0.5418], ["Sn", 0.6571, 0.3563, 0.6002], ["Sn", 0.9426, 0.929, 0.8578], ["O", 0.4097, 0.8932, 0.7495], ["O", 0.2417, 0.0998, 0.6803], ["O", 0.0701, 0.4122, 0.8691], ["O", 0.1145, 0.9605, 0.6361], ["O", 0.7996, 0.2666, 0.6053], ["O", 0.9042, 0.1297, 0.6592], ["O", 0.6675, 0.2555, 0.8785], ["Al", 0.8148, 0.9219, 0.5332], ["O", 0.0761, 0.2573, 0.9511], ["O", 0.7234, 0.5303, 0.726], ["O", 0.7149, 0.8087, 0.5207], ["Sn", 0.7543, 0.0945, 0.7882], ["Al", 0.2338, 0.2516, 0.9493], ["O", 0.5103, 0.7491, 0.5679], ["O", 0.3024, 0.6083, 0.8421], ["O", 0.1626, 0.5267, 0.5592], ["Sn", 0.6218, 0.5179, 0.7787], ["Sn", 0.3399, 0.0015, 0.7947], ["O", 0.1002, 0.7516, 0.7884], ["O", 0.3845, 0.1703, 0.8029], ["O", 0.9309, 0.8248, 0.9079], ["Sn", 0.1933, 0.9965, 0.9062], ["O", 0.3317, 0.362, 0.5975], ["O", 0.3776, 0.8885, 0.4724], ["Sn", 0.4369, 0.4646, 0.6266], ["O", 0.9585, 0.3896, 0.4824], ["Al", 0.7788, 0.0626, 0.6821], ["O", 0.1795, 0.8227, 0.7219], ["Al", 0.692, 0.5729, 0.6742], ["Sn", 0.0518, 0.241, 0.8859], ["Sn", 0.0334, 0.8606, 0.5928], ["O", 0.3521, 0.8491, 0.8266], ["O", 0.5836, 0.8435, 0.6411], ["O", 0.5684, 0.2171, 0.5748], ["O", 0.5119, 0.1361, 0.9713], ["O", 0.7843, 0.4366, 0.796], ["Sn", 0.6062, 0.1368, 0.5215], ["O", 0.8856, 0.9119, 0.4846], ["Sn", 0.0681, 0.0894, 0.673], ["Al", 0.5528, 0.6728, 0.9037], ["O", 0.0342, 0.0663, 0.8871], ["Al", 0.8302, 0.1919, 0.558], ["O", 0.4477, 0.2614, 0.8886], ["O", 0.1442, 0.5822, 0.4764], ["O", 0.2822, 0.3695, 0.8379], ["Al", 0.776, 0.2922, 0.9231], ["O", 0.5559, 0.4741, 0.5791], ["O", 0.7859, 0.0349, 0.8477], ["O", 0.9568, 0.6773, 0.966], ["Sn", 0.8756, 0.45, 0.7421], ["O", 0.8541, 0.3507, 0.969], ["O", 0.8896, 0.1932, 0.785], ["O", 0.6543, 0.1261, 0.6703], ["O", 0.4745, 0.7102, 0.9492], ["O", 0.5462, 0.395, 0.8154], ["Al", 0.329, 0.2197, 0.8554], ["O", 0.3255, 0.8687, 0.9123], ["O", 0.1768, 0.7794, 0.5843], ["O", 0.7063, 0.6786, 0.8999], ["Sn", 0.0432, 0.1242, 0.7783], ["Sn", 0.2921, 0.0062, 0.6262], ["O", 0.5011, 0.5426, 0.8879], ["O", 0.6175, 0.1191, 0.4616], ["Sn", 0.2197, 0.4993, 0.8785], ["O", 0.1209, 0.8708, 0.8668], ["O", 0.7277, 0.6664, 0.5857], ["O", 0.1088, 0.0859, 0.4817], ["O", 0.9906, 0.6878, 0.6117], ["Sn", 0.4581, 0.7326, 0.6372], ["O", 0.4778, 0.6275, 0.7719], ["Sn", 0.0788, 0.7449, 0.9294], ["O", 0.8073, 0.92, 0.6641], ["O", 0.5938, 0.9283, 0.8075], ["Sn", 0.3846, 0.2185, 0.5759], ["Al", 0.2514, 0.5657, 0.5144], ["O", 0.0173, 0.9947, 0.5556], ["Sn", 0.4103, 0.8494, 0.532], ["O", 0.7793, 0.6978, 0.6687]]}, "structure_after_r2scan": {"lattice_angstrom": [[11.782, 0.0, 0.0], [0.0, 11.782, 0.0], [0.0, 0.0, 32.037]], "sites_fractional": [["Ga", 0.9976, 0.9982, 0.456], ["In", 0.2924, 0.2928, 0.4745], ["Ga", 0.0319, 0.4976, 0.4488], ["In", 0.2565, 0.7548, 0.4531], ["Ga", 0.5001, 0.9952, 0.4565], ["In", 0.7961, 0.3023, 0.462], ["Ga", 0.4934, 0.5253, 0.4674], ["In", 0.7709, 0.7747, 0.4573], ["As", 0.1422, 0.3599, 0.4107], ["As", 0.3798, 0.1369, 0.4178], ["As", 0.1107, 0.8723, 0.4115], ["As", 0.3938, 0.6291, 0.4104], ["As", 0.6139, 0.3846, 0.4224], ["As", 0.8875, 0.1392, 0.4151], ["As", 0.619, 0.873, 0.411], ["As", 0.8907, 0.6253, 0.4153], ["Ga", 0.0072, 0.2507, 0.3677], ["In", 0.2524, 0.0074, 0.3703], ["Ga", 0.9987, 0.7482, 0.3666], ["In", 0.256, 0.5032, 0.367], ["Ga", 0.502, 0.2506, 0.3716], ["In", 0.7532, 0.0089, 0.3695], ["Ga", 0.5049, 0.7522, 0.3659], ["In", 0.7455, 0.5007, 0.3705], ["As", 0.1151, 0.125, 0.3218], ["As", 0.385, 0.375, 0.3218], ["As", 0.1151, 0.625, 0.3218], ["As", 0.385, 0.875, 0.3218], ["As", 0.6151, 0.125, 0.3218], ["As", 0.885, 0.375, 0.3218], ["As", 0.6151, 0.625, 0.3218], ["As", 0.885, 0.875, 0.3218], ["Ga", 0.0, 0.0, 0.2758], ["In", 0.25, 0.25, 0.2758], ["Ga", 0.0, 0.5, 0.2758], ["In", 0.25, 0.75, 0.2758], ["Ga", 0.5, 0.0, 0.2758], ["In", 0.75, 0.25, 0.2758], ["Ga", 0.5, 0.5, 0.2758], ["In", 0.75, 0.75, 0.2758], ["As", 0.1151, 0.375, 0.2298], ["As", 0.385, 0.125, 0.2298], ["As", 0.1151, 0.875, 0.2298], ["As", 0.385, 0.625, 0.2298], ["As", 0.6151, 0.375, 0.2298], ["As", 0.885, 0.125, 0.2298], ["As", 0.6151, 0.875, 0.2298], ["As", 0.885, 0.625, 0.2298], ["Ga", 0.0, 0.25, 0.1839], ["In", 0.25, 0.0, 0.1839], ["Ga", 0.0, 0.75, 0.1839], ["In", 0.25, 0.5, 0.1839], ["Ga", 0.5, 0.25, 0.1839], ["In", 0.75, 0.0, 0.1839], ["Ga", 0.5, 0.75, 0.1839], ["In", 0.75, 0.5, 0.1839], ["As", 0.1151, 0.125, 0.1379], ["As", 0.385, 0.375, 0.1379], ["As", 0.1151, 0.625, 0.1379], ["As", 0.385, 0.875, 0.1379], ["As", 0.6151, 0.125, 0.1379], ["As", 0.885, 0.375, 0.1379], ["As", 0.6151, 0.625, 0.1379], ["As", 0.885, 0.875, 0.1379], ["Ga", 0.9971, 0.0042, 0.0918], ["In", 0.2355, 0.2636, 0.0913], ["Ga", 0.9963, 0.5037, 0.0935], ["In", 0.2589, 0.7415, 0.0897], ["Ga", 0.5006, 0.9972, 0.0932], ["In", 0.7516, 0.2475, 0.0881], ["Ga", 0.5051, 0.4918, 0.0917], ["In", 0.7408, 0.7587, 0.0913], ["As", 0.1122, 0.3997, 0.0418], ["As", 0.3635, 0.1111, 0.0569], ["As", 0.1063, 0.8672, 0.0506], ["As", 0.4016, 0.614, 0.0437], ["As", 0.6034, 0.3644, 0.0416], ["As", 0.8944, 0.1307, 0.0397], ["As", 0.6218, 0.8954, 0.042], ["As", 0.8546, 0.599, 0.0516], ["Ga", 0.983, 0.2883, 0.9958], ["In", 0.2563, 0.9759, 0.0057], ["Ga", 0.9555, 0.7536, 0.0196], ["In", 0.2706, 0.4964, 0.991], ["Ga", 0.4573, 0.2346, 0.009], ["In", 0.7588, 0.0143, 0.988], ["Ga", 0.5396, 0.7359, 0.0022], ["In", 0.7343, 0.4835, 0.9892], ["O", 0.5495, 0.3234, 0.6473], ["Sn", 0.3742, 0.5284, 0.7302], ["O", 0.3362, 0.4266, 0.6788], ["O", 0.3387, 0.9397, 0.5713], ["Al", 0.526, 0.1785, 0.6644], ["Sn", 0.1779, 0.366, 0.7869], ["O", 0.3297, 0.3067, 0.9869], ["O", 0.188, 0.9988, 0.7774], ["Al", 0.7802, 0.6743, 0.8477], ["O", 0.8967, 0.5085, 0.5424], ["O", 0.3861, 0.6828, 0.6988], ["O", 0.5239, 0.4284, 0.7361], ["O", 0.8931, 0.5853, 0.8526], ["O", 0.2516, 0.4268, 0.931], ["Sn", 0.7388, 0.8017, 0.6219], ["O", 0.9683, 0.7973, 0.73], ["O", 0.892, 0.2988, 0.8811], ["Sn", 0.2098, 0.7428, 0.8359], ["O", 0.1364, 0.8918, 0.9512], ["O", 0.3569, 0.464, 0.4933], ["O", 0.0113, 0.4183, 0.7859], ["O", 0.739, 0.2642, 0.5233], ["Sn", 0.8082, 0.8193, 0.7173], ["Sn", 0.5678, 0.3905, 0.8784], ["Sn", 0.5471, 0.7821, 0.779], ["O", 0.1434, 0.2435, 0.7416], ["Sn", 0.1002, 0.6583, 0.7266], ["O", 0.228, 0.128, 0.585], ["Sn", 0.9316, 0.2975, 0.6462], ["O", 0.7648, 0.054, 0.5455], ["O", 0.3717, 0.8459, 0.9982], ["Al", 0.4287, 0.9045, 0.874], ["O", 0.7203, 0.905, 0.9268], ["O", 0.2263, 0.2181, 0.8937], ["O", 0.5397, 0.796, 0.8728], ["O", 0.6813, 0.4109, 0.9287], ["Sn", 0.1674, 0.6204, 0.6107], ["O", 0.3238, 0.044, 0.8606], ["O", 0.3281, 0.3526, 0.7543], ["O", 0.6297, 0.1827, 0.7706], ["O", 0.1644, 0.2935, 0.5248], ["O", 0.0942, 0.2477, 0.6573], ["O", 0.1241, 0.6466, 0.8809], ["Sn", 0.4905, 0.2756, 0.7663], ["O", 0.8555, 0.8567, 0.9935], ["Sn", 0.0283, 0.3975, 0.5418], ["O", 0.9728, 0.2239, 0.5557], ["O", 0.4229, 0.1179, 0.6284], ["O", 0.7825, 0.9958, 0.7348], ["O", 0.9883, 0.4255, 0.61], ["O", 0.5499, 0.5804, 0.6555], ["O", 0.1105, 0.2198, 0.8224], ["O", 0.6844, 0.6657, 0.9798], ["Sn", 0.1109, 0.1265, 0.5392], ["O", 0.3561, 0.8625, 0.6567], ["O", 0.869, 0.323, 0.7013], ["Al", 0.3413, 0.7694, 0.9541], ["O", 0.9847, 0.9618, 0.798], ["O", 0.54, 0.0111, 0.883], ["O", 0.3104, 0.7008, 0.5144], ["O", 0.211, 0.5375, 0.7538], ["Al", 0.3283, 0.8187, 0.709], ["O", 0.5948, 0.6108, 0.4966], ["O", 0.5303, 0.974, 0.5171], ["O", 0.0309, 0.0181, 0.7256], ["O", 0.6704, 0.6523, 0.8108], ["O", 0.9612, 0.5698, 0.7188], ["O", 0.3489, 0.6066, 0.6127], ["Sn", 0.6756, 0.9104, 0.8649], ["Sn", 0.9193, 0.4296, 0.8398], ["O", 0.2506, 0.0903, 0.9544], ["O", 0.6578, 0.7685, 0.733], ["Al", 0.0788, 0.8866, 0.7568], ["O", 0.7594, 0.4715, 0.635], ["O", 0.1601, 0.6106, 0.6708], ["O", 0.2286, 0.669, 0.9571], ["O", 0.8603, 0.8605, 0.5823], ["Sn", 0.5783, 0.1495, 0.9153], ["Sn", 0.8713, 0.5618, 0.5989], ["O", 0.4074, 0.1995, 0.5154], ["O", 0.8097, 0.8192, 0.8392], ["O", 0.4377, 0.2006, 0.7099], ["Sn", 0.2734, 0.263, 0.6969], ["O", 0.7395, 0.1489, 0.9421], ["Sn", 0.8028, 0.7603, 0.9453], ["Al", 0.6335, 0.6869, 0.5404], ["Sn", 0.6564, 0.3472, 0.5989], ["Sn", 0.9496, 0.9277, 0.8572], ["O", 0.4144, 0.8865, 0.7488], ["O", 0.2434, 0.0918, 0.6792], ["O", 0.076, 0.4114, 0.8675], ["O", 0.1138, 0.9532, 0.6348], ["O", 0.7987, 0.2583, 0.6049], ["O", 0.9045, 0.1217, 0.6589], ["O", 0.6731, 0.253, 0.8781], ["Al", 0.8165, 0.9169, 0.5322], ["O", 0.0809, 0.2571, 0.9501], ["O", 0.7257, 0.5233, 0.725], ["O", 0.7175, 0.8036, 0.5198], ["Sn", 0.7591, 0.091, 0.7868], ["Al", 0.2384, 0.2481, 0.9487], ["O", 0.5112, 0.7436, 0.5672], ["O", 0.3028, 0.6035, 0.8379], ["O", 0.1625, 0.5204, 0.5584], ["Sn", 0.6261, 0.5135, 0.7781], ["Sn", 0.346, 0.9974, 0.7945], ["O", 0.1075, 0.7494, 0.7873], ["O", 0.3894, 0.167, 0.8022], ["O", 0.938, 0.8194, 0.9059], ["Sn", 0.1978, 0.9936, 0.9054], ["O", 0.3309, 0.3509, 0.6], ["O", 0.378, 0.8843, 0.4715], ["Sn", 0.4377, 0.4574, 0.6266], ["O", 0.959, 0.3839, 0.4818], ["Al", 0.7797, 0.0542, 0.6814], ["O", 0.1838, 0.8167, 0.72], ["Al", 0.6933, 0.5655, 0.6733], ["Sn", 0.0571, 0.2397, 0.8855], ["Sn", 0.0345, 0.8533, 0.5914], ["O", 0.3591, 0.8459, 0.8263], ["O", 0.5854, 0.8354, 0.6402], ["O", 0.5676, 0.2082, 0.5746], ["O", 0.5132, 0.1355, 0.97], ["O", 0.7876, 0.4311, 0.7957], ["Sn", 0.6054, 0.1302, 0.5211], ["O", 0.8868, 0.9087, 0.4834], ["Sn", 0.07, 0.0829, 0.6717], ["Al", 0.5612, 0.6697, 0.9035], ["O", 0.0371, 0.0651, 0.8868], ["Al", 0.829, 0.1861, 0.557], ["O", 0.4532, 0.2594, 0.8877], ["O", 0.1416, 0.5805, 0.4763], ["O", 0.2871, 0.3655, 0.8368], ["Al", 0.7808, 0.2906, 0.9231], ["O", 0.5528, 0.4627, 0.5782], ["O", 0.7912, 0.0342, 0.8461], ["O", 0.9586, 0.6735, 0.9654], ["Sn", 0.8789, 0.4435, 0.742], ["O", 0.859, 0.3494, 0.9681], ["O", 0.8942, 0.1887, 0.7816], ["O", 0.655, 0.116, 0.6691], ["O", 0.4778, 0.7049, 0.9479], ["O", 0.5519, 0.3908, 0.8147], ["Al", 0.3348, 0.216, 0.855], ["O", 0.3286, 0.8633, 0.9107], ["O", 0.1786, 0.7727, 0.5848], ["O", 0.715, 0.6752, 0.8981], ["Sn", 0.0487, 0.1199, 0.7771], ["Sn", 0.2931, 0.9982, 0.6255], ["O", 0.5078, 0.5414, 0.8855], ["O", 0.6178, 0.1152, 0.4616], ["Sn", 0.2265, 0.4972, 0.8771], ["O", 0.1274, 0.8745, 0.8635], ["O", 0.7283, 0.6605, 0.5842], ["O", 0.1108, 0.0817, 0.4809], ["O", 0.9904, 0.68, 0.6094], ["Sn", 0.4592, 0.7256, 0.6356], ["O", 0.4826, 0.6234, 0.7712], ["Sn", 0.0835, 0.7408, 0.9309], ["O", 0.8085, 0.9119, 0.6634], ["O", 0.5987, 0.925, 0.8064], ["Sn", 0.3838, 0.2108, 0.5756], ["Al", 0.2507, 0.5619, 0.5134], ["O", 0.0207, 0.9847, 0.5534], ["Sn", 0.4114, 0.8434, 0.5308], ["O", 0.7816, 0.6898, 0.6674]]}, "definitions": "The barrier for holes is the channel's valence edge less the insulator's, and that for electrons is the insulator's conduction edge less the channel's. By our own rule, the glass's valence edge passes over one filled level for every 20 anions, which in oxides usually puts it 0.2 to 0.7 eV under the highest, and with nitrogen can put it further. Its conduction edge passes over up to as many empty levels that are spread over fewer than ten atoms.", "notes_on_the_results": {"why_null": "Most of this design's stacks have no gap, so charge can cross their interfaces and pin the line-up. The mean barriers are left null, as are those of each stack with no gap."}, "run_times": ["r²SCAN and HSE06 on the channel's crystal in our DFT code (8 atoms): 279 s on 16 vCPUs (AMD EPYC).", "melt, quench and vibrations of the glass with PET-MAD, 6 runs (114 atoms): 1,437 to 2,734 s each on 4 vCPUs (AMD EPYC, Intel Xeon).", "r²SCAN relaxation of the glass in our DFT code, 6 runs (114 atoms): 235 to 470 s each on 16 vCPUs (AMD EPYC, Intel Xeon).", "levels of the glass in our DFT code, once with HSE06 and twice with dielectric-dependent PBE0, 6 runs (114 atoms): 297 to 503 s each on 16 vCPUs (AMD EPYC, Intel Xeon).", "melt and quench of the insulator on the channel with PET-MAD, 10 runs (254 atoms): 632 to 1,002 s each on 16 vCPUs (Intel Xeon).", "r²SCAN relaxation of the stack in our DFT code, 10 runs (254 atoms): 338 to 625 s each on 16 vCPUs (AMD EPYC, Intel Xeon)."]}